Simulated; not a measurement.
{"formula": "Cs2PuO3", "space_group": "Cmc2_1", "property": "relaxed structure and formation energy", "method": {"name": "r²SCAN", "program": "dft", "known_error": "On compounds of Pa to Cm in our tests, with or without rVV10, it missed over 50 measured formation enthalpies by 0.07 to 0.08 eV per atom and 147 volumes by 2.2% on average."}, "notes": ["A learned potential took the relaxation's first steps, and DFT finished it. No distortion of lower symmetry was looked for, except any that an order of spins or orbitals brings, so the crystal may be unstable against one.", "The values with spin–orbit coupling rest on a further run, with no atom moved and the spins started along c. All the others leave it out. With Pa to Cm we haven't tested the coupling's effect on the formation energy against measurement, and it can differ much between functionals and between programs.", "The hull is built from a list of measured and predicted phases of these elements, in the same method. Most of those were relaxed by a learned potential and then loosely by DFT, which in a few left the potential's cell as it was.", "In our tests the cohesive energies of Th to Cm missed by up to 1 eV per atom.", "The density takes Pu's mass number as 244.", "A label such as O1 counts that element's sites, in the structure's order.", "The formation energy is relative to bcc Cs, distorted δ-Pu (not its usual form, antiferromagnetic in r²SCAN, unlike the real metal) and O₂ molecules.", "Our list of phases has no other structure of this formula, so none was compared.", "A partly filled 5f shell has several states in r²SCAN, and a calculation can end in one that is up to 0.1 eV per atom above the lowest, with another gap and another ranking of the magnetic orders.", "The moments on plutonium are the spins alone, without the orbital moment, which opposes the spin and is usually as large or larger. The real moments on plutonium, and their order, may be quite different, or they may vanish.", "Plutonium has no stable isotope, so this crystal is radioactive.", "r²SCAN can choose the wrong magnetic order, or give one to a crystal that really has none."], "values": {"formation_energy_eV_per_atom": -2.435, "energy_above_hull_meV_per_atom": 0, "cohesive_energy_eV_per_atom": 4.62, "band_gap_eV": 1.36, "gap_is_direct": true, "least_direct_gap_eV": 1.36, "density_g_per_cm3": 6.46, "volume_Å3_per_atom": 23.9, "magnetic_order": "ferrimagnetic", "kind_of_order_is_decided_in_this_method": true, "net_moment_μB_per_formula_unit": 0.0, "formation_energy_with_spin_orbit_eV_per_atom": -2.471, "band_gap_with_spin_orbit_eV": 1.35, "dimensions_of_bonding": 3, "is_polar": true, "nearest_neighbours_Å": {"Pu–O": 2.03, "Cs–O": 2.99}, "neighbours": {"Cs": "6 O at 2.99 to 3.30 Å", "Pu": "5 O (1 at 2.03, 2 at 2.21 and 2 at 2.25 Å) [PuO₅ square pyramid]", "O1": "1 Pu at 2.03 Å and 4 Cs (2 at 2.99 and 2 at 3.28 Å)", "O2": "2 Pu at 2.21 and 2.25 Å (103° apart) and 4 Cs at 3.05 to 3.30 Å"}, "shortest_distances_of_other_pairs_Å": {"Pu–Pu": 3.49, "Cs–Cs": 3.8, "Cs–Pu": 3.88}, "lowest_mixture_of_other_formulas": [{"formula": "Cs6PuO6", "space_group": "R-3", "share_of_atoms": 0.492, "formation_energy_eV_per_atom": -1.924, "structure_is_by_analogy": true}, {"formula": "PuO2", "space_group": "Fm-3m", "share_of_atoms": 0.386, "formation_energy_eV_per_atom": -3.581, "structure_is_from": "the Materials Project"}, {"formula": "Cs7O", "space_group": "P-6m2", "share_of_atoms": 0.121, "formation_energy_eV_per_atom": -0.453, "structure_is_from": "the Materials Project"}], "energy_above_that_mixture_meV_per_atom": -50}, "structure": {"cell": {"a": 11.579, "b": 7.613, "c": 6.507}, "sites": [["Cs", "8b", 0.164, 0.1388, 0], ["Pu", "4a", 0, 0.4172, 0.4637], ["O", "4a", 0, 0.1542, 0.4108], ["O", "8b", 0.1194, 0.4846, 0.7249]], "relaxed_in": "r²SCAN", "before_relaxation": {"source": "a calculated one from the Alexandria database", "space_group": "Cmc2_1", "cell": {"a": 11.735, "b": 7.704, "c": 6.484}, "sites": [["Cs", "8b", 0.1621, 0.138, 0], ["Pu", "4a", 0, 0.4216, 0.4604], ["O", "4a", 0, 0.1601, 0.4062], ["O", "8b", 0.118, 0.4861, 0.7191]]}}, "notes_on_the_results": {"notes": ["Through its 5 O, Pu shares edges with 2 Pu. That count leaves out Cs.", "The relaxed crystal is itself among the listed phases, one built by analogy with a form of Cs₂CeO₃.", "Its opposed Pu moments are equal, as in an antiferromagnet, and it counts as ferrimagnetic only because the cell that was calculated lacks the symmetry that relates their sites in the structure that is given.", "A distortion to a lower symmetry strains the crystal by up to 0.5% and shifts atoms by up to 0.05 Å, which is averaged out in the structure that is given. Before that averaging, Pu has 5 O at 2.03 to 2.28 Å.", "The band gap is direct, at the zone-boundary point k = (0.5, 0.5, 0). Both edges of the gap belong to the spin of the negative moments. The valence bands are as high at the zone-boundary point k = (1, 0, 0), to within 0.01 eV. r²SCAN puts the filled 5f levels of plutonium too high and the empty ones too low, so the real gap may be much wider than r²SCAN's, as it was by 1.5 to 2 eV in our tests of three dioxides. Here k is in the reciprocal axes of the conventional cell."]}, "run_times": {"relaxation_and_ground_state": ["The learned potential PET-OMat, first guess at the structure, which DFT may not use (12 atoms): 6 s on 4 vCPUs (AMD EPYC).", "r²SCAN single point, 7 runs (spin-polarised): from 49 s (12 atoms, 48 k-points, light settings) to 86 s (24 atoms, 24 k-points, light settings) on 4 vCPUs (Intel Xeon), summing to 7.4 min.", "r²SCAN single point, 13 runs (spin-polarised): from 24 s (24 atoms, 24 k-points, light settings) to 9.7 min (24 atoms, 90 k-points) on 16 vCPUs (Intel Xeon), summing to 30 min.", "r²SCAN relaxation, 4 runs (spin-polarised): from 1.8 min (12 atoms, 72 k-points, 8 steps) to 62 min (24 atoms, 90 k-points, 12 steps) on 16 vCPUs (Intel Xeon), summing to 96 min.", "r²SCAN single point with band energies, 2 runs (12 atoms, 144 k-points, spin-polarised): 1.7 min (bands at 39 k-points) and 2.3 min (bands at 100 k-points) on 16 vCPUs (Intel Xeon).", "r²SCAN single point with band energies (12 atoms, 3×3×3 k-mesh, bands at 12 k-points, spin-polarised): 2.8 min on 4 vCPUs (Intel Xeon).", "r²SCAN+SOC single point with band energies (12 atoms, 3×3×3 k-mesh, bands at 12 k-points): 2.9 min on 16 vCPUs (Intel Xeon).", "Together these used 36 vCPU-hours."]}}